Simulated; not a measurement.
{"formula": "Sr2NpO5", "space_group": "C2/c", "property": "band gap", "method": {"name": "HSE06, without phonons or spin–orbit coupling", "program": "dft", "known_error": "We have no test on such magnets, and in our tests on four magnetic dioxides of actinides HSE06 missed the measured gap by 0.3 eV on average."}, "notes": ["Whether the gap is direct is judged in the zone of the magnetic cell, which is twice as large as the crystal's primitive cell and folds its bands.", "Spin–orbit coupling, which is left out, splits a partly filled f shell, and may change this gap markedly.", "The remaining notes are on the crystal's structure and ground state.", "A partly filled 5f shell has several states in r²SCAN, and a calculation can end in one that is up to 0.1 eV per atom above the lowest, with another gap and another ranking of the magnetic orders.", "The ground state's moments on neptunium are the spins alone, without the orbital moments that spin–orbit coupling brings. The real moments on neptunium, and their order, may be quite different, or they may vanish.", "r²SCAN puts the filled 5f levels of neptunium too high and the empty ones too low, so the real gap may be much wider than r²SCAN's, as it was by 1.5 to 2 eV in our tests of three dioxides.", "r²SCAN can choose the wrong magnetic order, or give one to a crystal that really has none."], "structure": {"cell": {"a": 11.764, "b": 5.687, "c": 8.159, "beta": 109.82}, "sites": [["Sr", "8f", 0.1695, 0.4638, 0.3335], ["Np", "4a", 0, 0, 0], ["O", "4e", 0, 0.1432, 0.25], ["O", "8f", 0.1312, 0.2264, 0.0273], ["O", "8f", 0.1358, 0.2433, 0.6009]], "relaxed_in": "r²SCAN", "starting_structure": "a calculated one from the Alexandria database"}, "values": {"band_gap_eV": 4.1, "gap_type": "direct", "least_direct_gap_eV": 4.1, "band_gap_with_spin_orbit_eV": null}, "ground_state": {"method": "r²SCAN", "program": "dft", "energy_above_hull_meV_per_atom": 0, "band_gap_eV": 1.95, "band_gap_with_spin_orbit_eV": 1.59, "magnetic_order": "antiferromagnetic"}, "notes_on_the_results": {"notes": ["HSE06 with spin–orbit coupling isn't set up here for magnets. The change that the coupling makes in r²SCAN would leave a gap of 3.74 eV, but what it does to this partly filled shell there needn't hold in HSE06."]}, "run_times": {"this_property": ["HSE06 single point with band energies, 2 runs (32 atoms, 18 k-points, bands at 6 k-points, spin-polarised): 10 to 14 min each on 32 vCPUs (Intel Xeon).", "PBEsol+U single point, 2 runs (32 atoms, 8 k-points, spin-polarised): 48 s to 1.7 min each on 4 vCPUs (Intel Xeon).", "PBEsol+U search for the lowest filling of the orbitals (32 atoms, 8 k-points, spin-polarised, light settings): 87 s on 4 vCPUs (Intel Xeon).", "Together these used 13 vCPU-hours."]}}